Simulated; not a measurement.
{"formula": "Ba3SiS5", "space_group": "I4/mcm", "property": "Seebeck coefficient against doping and temperature", "of": {"carriers": "electrons"}, "method": {"name": "Boltzmann equation at a constant relaxation time, on r²SCAN's bands with spin–orbit coupling and without rVV10", "program": "The DFT code and BoltzTraP2 26.3.1", "known_error": "In our only tests with gaps over 1 eV in r²SCAN, on three oxides and TiCoSb, whose gaps reach 2.2 eV, it fell short of all 14 measured coefficients, typically by a third."}, "notes": ["BoltzTraP2 interpolated the bands from 108 k-points that symmetry leaves distinct, and misses further points near the edges by about 2 meV.", "Each mass is that of one parabolic band with as many electrons and the same conductivity or Seebeck coefficient.", "The values without an axis are for grains of all orientations side by side.", "While one sign of carrier conducts, the coefficient depends on how the relaxation time changes with energy, and not on its length. The second set of values has scattering in proportion to the density of states, which in doped crystals missed measurements by more, nearly always falling short, and sometimes had the wrong sign.", "Doping only moves the Fermi level in the static crystal's bands, which is crude at 10²¹ per cm³. Phonon drag and polarons are left out, and whether the crystal can be so doped or so heated isn't calculated.", "The remaining notes are on the crystal's structure and ground state.", "The gap in r²SCAN+rVV10 is typically 20 to 30% too narrow, by our tests."], "caution": "Some of these results are doubtful; see the notes after them.", "structure": {"cell": {"a": 8.428, "c": 13.456}, "sites": [["Ba", "4a", 0, 0, 0.25], ["Ba", "8h", 0.1654, 0.6654, 0], ["Si", "4b", 0, 0.5, 0.25], ["S", "4c", 0, 0, 0], ["S", "16l", 0.1409, 0.6409, 0.3453]], "relaxed_in": "r²SCAN+rVV10", "starting_structure": "a calculated one from the Alexandria database"}, "values": {"net_doping_per_cm3": [1e+18, 1e+19, 1e+20, 1e+21], "seebeck_coefficient_microvolt_per_K": {"300 K": [-530, -334, -154, -63], "600 K": [-637, -439, -250, -100], "900 K": [-695, -497, -303, -124]}, "seebeck_coefficient_with_scattering_by_density_of_states_microvolt_per_K": {"300 K": [-474, -279, -108, -46], "600 K": [-568, -371, -184, -78], "900 K": [-633, -435, -244, -102]}, "seebeck_coefficient_by_axis_microvolt_per_K": {"a": {"300 K": [-519, -323, -143, -56], "600 K": [-619, -422, -233, -98], "900 K": [-684, -486, -292, -128]}, "c": {"300 K": [-542, -345, -166, -68], "600 K": [-652, -454, -264, -102], "900 K": [-704, -506, -310, -121]}}, "conductivity_over_relaxation_time_1e18_per_ohm_m_s": {"300 K": [0.022, 0.22, 2.2, 20], "600 K": [0.022, 0.22, 2.1, 20], "900 K": [0.021, 0.21, 2.1, 20]}, "conductivity_over_relaxation_time_by_axis_1e18_per_ohm_m_s": {"a": {"300 K": [0.018, 0.18, 1.7, 11], "600 K": [0.015, 0.15, 1.5, 12], "900 K": [0.014, 0.14, 1.3, 12]}, "c": {"300 K": [0.032, 0.32, 3.3, 38], "600 K": [0.034, 0.34, 3.5, 37], "900 K": [0.035, 0.35, 3.5, 35]}}, "fermi_level_above_the_conduction_band_bottom_eV": {"300 K": [-0.09, -0.03, 0.05, 0.22], "600 K": [-0.25, -0.12, 0.01, 0.21], "900 K": [-0.42, -0.24, -0.06, 0.2]}, "conductivity_mass_in_electron_masses": {"300 K": [1.3, 1.3, 1.3, 1.4], "600 K": [1.3, 1.3, 1.3, 1.4], "900 K": [1.4, 1.4, 1.4, 1.4]}, "seebeck_mass_in_electron_masses": {"300 K": [1.3, 1.3, 1.4, 2.2], "600 K": [1.5, 1.5, 1.6, 1.8], "900 K": [1.6, 1.6, 1.6, 1.6]}, "highest_power_factor_over_relaxation_time_1e10_W_per_m_K2_s": {"300 K": 8.1, "600 K": 21, "900 K": 32}, "doping_at_that_power_factor_per_cm3": {"300 K": 1e+21, "600 K": 7e+20, "900 K": 7e+20}, "seebeck_coefficient_at_that_power_factor_microvolt_per_K": {"300 K": -63, "600 K": -119, "900 K": -156}, "with_a_coefficient_of_at_least_100_microvolt_per_K": {"highest_power_factor_over_relaxation_time_1e10_W_per_m_K2_s": {"300 K": 5.7}, "doping_at_that_power_factor_per_cm3": {"300 K": 3e+20}, "seebeck_coefficient_at_that_power_factor_microvolt_per_K": {"300 K": -102}}, "gap_of_these_bands_eV": 2.58}, "ground_state": {"method": "r²SCAN+rVV10", "program": "dft", "energy_above_hull_meV_per_atom": 21, "magnetic_order": "none"}, "notes_on_the_results": {"notes": ["The bands have a gap of 2.58 eV, against a gap of 2.58 eV without spin–orbit coupling.", "Within 0.3 eV of their bottom, the conduction bands have minima at the zone-boundary point k = (0, 0, 1) (one valley). Here k is in the reciprocal axes of the conventional cell. Valleys with a barrier of under 15 meV between them count as one.", "The highest power factor is sought among the dopings of 10¹⁷ to 10²¹ per cm³ that give the coefficient the carriers' own sign, and leave the Fermi level within 0.5 eV of the gap. At 300 K it is still rising at one of those limits. At 300 K its coefficient is under 100 μV/K in size, so the carriers' own conduction of heat would leave a poor thermoelectric.", "The remaining notes are on the crystal's structure and ground state.", "The crystal lies 21 meV per atom above another structure of this formula, a measured one (COD 2107161) in space group Pnma."]}, "run_times": {"this_property": ["r²SCAN single point, 2 runs (18 atoms): 9 s (3×3×3 k-mesh) and 19 s (5×5×5 k-mesh) on 4 vCPUs (AMD EPYC).", "r²SCAN single point with band energies (18 atoms, 3×3×3 k-mesh, bands at 37 k-points): 11 s on 16 vCPUs (AMD EPYC).", "r²SCAN single point with band energies (18 atoms, 3×3×3 k-mesh, bands at 17 k-points): 19 s on 4 vCPUs (AMD EPYC).", "r²SCAN+SOC single point with band energies, 3 runs (18 atoms, 3×3×3 k-mesh): from 25 s (bands at 20 k-points) to 2.4 min (bands at 94 k-points) on 16 vCPUs (Intel Xeon), summing to 3.5 min.", "BoltzTraP2, band interpolation and Boltzmann transport (18 atoms, 14 bands, 108 irreducible k-points): 5 s on 4 vCPUs (Intel Xeon).", "BoltzTraP2, band interpolation and search for valleys (18 atoms, 14 bands, 108 irreducible k-points): 3 s on 4 vCPUs (Intel Xeon).", "Together these used 62 vCPU-minutes."]}}